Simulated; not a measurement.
{"formula": "Sr3CaMg4", "space_group": "P4/mmm", "property": "Bader charges", "method": {"name": "r²SCAN, with Bader's analysis of the density", "program": "our DFT code", "known_error": "In our tests on over 100 crystals, our DFT code's and VASP's mean charges of an element differed by 0.01 e in the median, and by about 0.3 e at most, in perchlorates, where our DFT code's match a calculation with all the electrons."}, "notes": ["A Bader charge is not an oxidation state: in a salt it's usually smaller, and in an alloy it also counts how the atoms share the space.", "Our own script averages the atoms' charges, and gives any maximum of the density on a bond between two like atoms of a non-metal or metalloid to those atoms.", "Electrons between the atoms, as in an electride, count as an atom's unless the density has a maximum there."], "structure": {"cell": {"a": 4.125, "c": 16.708}, "sites": [["Sr", "1a", 0, 0, 0], ["Sr", "2g", 0, 0, 0.2578], ["Ca", "1b", 0, 0, 0.5], ["Mg", "2h", 0.5, 0.5, 0.1287], ["Mg", "2h", 0.5, 0.5, 0.39]], "relaxed_in": "r²SCAN", "starting_structure": "a calculated one from the Alexandria database"}, "values": {"mean_charges_e": {"Sr": 1.14, "Ca": 1.2, "Mg": -1.15}, "mean_basin_volumes_Å3": {"Sr": 25.6, "Ca": 18.8, "Mg": 47.2}}, "ground_state": {"method": "r²SCAN", "program": "our DFT code", "energy_above_hull_meV_per_atom": 38, "magnetic_order": "none"}, "run_times": {"this_property": ["Our DFT code, r²SCAN single point with Bader charges (8 atoms, 288 k-points): 15 s on 4 vCPUs (AMD EPYC)."]}}